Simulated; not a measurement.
{"formula": "RbCd3Cl7", "space_group": "C2/m", "property": "band gap", "method": {"name": "HSE06, without phonons or spin–orbit coupling, but for the values that name the coupling", "program": "dft", "known_error": "In our tests on 31 oxides and halides of Zn, Cd, Ga, In, Ge, Sn or Sb, HSE06's gap was nearly always narrower than the measured one, by 0.55 eV on average."}, "notes": ["HSE06's band edges were sought on its k-mesh, at points where the ground state's bands lie at or near their edges, and where its own levels pointed to a narrower gap. So a place that symmetry doesn't fix is usually taken from those bands, and is only rough.", "Coordinates of k are in the reciprocal axes of the conventional cell."], "caution": "The crystal's structure or ground state is in some doubt; see the notes after the results.", "values": {"band_gap_eV": 3.99, "gap_type": "indirect, but nearly direct", "valence_top_at": "near k = (0.2, 0, 0.17)", "conduction_bottom_at": "Γ", "least_direct_gap_eV": 4.01, "least_direct_gap_at": "Γ", "band_gap_with_spin_orbit_eV": 3.98}, "structure": {"cell": {"a": 8.983, "b": 9.464, "c": 6.563, "beta": 101.48}, "sites": [["Rb", "2a", 0, 0, 0], ["Cd", "2b", 0, 0.5, 0], ["Cd", "4h", 0, 0.2809, 0.5], ["Cl", "2c", 0, 0, 0.5], ["Cl", "4i", 0.3469, 0, 0.2941], ["Cl", "8j", 0.1608, 0.2998, 0.2227]], "relaxed_in": "r²SCAN+rVV10", "starting_structure": "a calculated one from the Alexandria database"}, "ground_state": {"method": "r²SCAN+rVV10", "program": "dft", "energy_above_hull_meV_per_atom": 56, "band_gap_eV": 3.22, "magnetic_order": "none"}, "notes_on_the_results": {"notes": ["At their nearest, the two edges' k-points lie 0.24 Å⁻¹ apart.", "The gap with spin–orbit coupling is HSE06's, less the 0.01 eV that the coupling takes from the gap in r²SCAN on this structure.", "The remaining notes are on the crystal's structure and ground state.", "The crystal's relaxation moved far from the starting structure."]}, "run_times": {"this_property": ["HSE06 single point with band energies (11 atoms, 3×3×3 k-mesh, bands at 6 k-points): 20 s on 16 vCPUs (Intel Xeon).", "r²SCAN single point, 2 runs (11 atoms): 10 s (36 k-points) and 24 s (147 k-points) on 4 vCPUs (Intel Xeon).", "r²SCAN single point with band energies (11 atoms, 36 k-points, bands at 87 k-points): 7 s on 16 vCPUs (Intel Xeon).", "r²SCAN single point with band energies, 2 runs (11 atoms, 36 k-points): 14 s (bands at 16 k-points) and 15 s (bands at 30 k-points) on 4 vCPUs (Intel Xeon).", "r²SCAN+SOC single point with band energies (11 atoms, 36 k-points, with a search for the band edges over many further k-points): 12 s on 16 vCPUs (Intel Xeon).", "Together these used 15 vCPU-minutes.", "Of these, the runs added for a study of the band edges with spin–orbit coupling (methods run: r²SCAN, r²SCAN+SOC) used 9.3 vCPU-minutes.", "A calculation may also rest on runs that weren't added for it."]}}